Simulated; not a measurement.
{"formula": "Fe3O2(O2)3", "space_group": "R-3m", "property": "magnetocrystalline anisotropy and orbital moments", "method": {"name": "r²SCAN with spin–orbit coupling, by second variation with a local stand-in for r²SCAN's exchange–correlation kernel in the spins' response", "program": "dft", "known_error": "On 20 ferromagnetic metals in our tests, given their measured structures and orders, it had the measured easy direction for 15 and the anisotropy constant within a factor of two for 10, but another order can reverse its sign."}, "notes": ["These values belong to the calculated collinear order, which may well not be the real one, and another order would have others.", "The finest k-mesh has 1,536 points, with 135 empty bands and a smearing of 0.1 eV.", "An element's sites are numbered as they come in the structure.", "The remaining notes are on the crystal's structure and ground state.", "A non-collinear magnetic order, of which none was calculated, may be lower.", "The crystal's O₂ or O₃ groups have unpaired electrons, which r²SCAN+U spreads into a band. The superoxides of K, Rb and Cs are really insulators (Kováčik et al., 2012, arXiv:1206.1423), and this crystal may well be one too.", "r²SCAN+U can choose the wrong magnetic order, or give one to a crystal that really has none."], "caution": "The crystal's structure or ground state is in some doubt; see the notes after the results.", "values": {"anisotropy_constant_MJ_per_m3": null}, "structure": {"cell": {"a": 6.617, "c": 9.422}, "sites": [["Fe", "9d", 0.5, 0, 0.5], ["O", "6c", 0, 0, 0.1368], ["O", "18f", 0.3956, 0, 0]], "relaxed_in": "r²SCAN+U (U = 2.5 eV on Fe)", "starting_structure": "a calculated one, made by putting other elements into a structure from the Materials Project or the Crystallography Open Database and relaxing it with the learned potential PET-OMat"}, "ground_state": {"method": "r²SCAN+U", "program": "dft", "energy_above_hull_meV_per_atom": 257, "magnetic_order": "antiferromagnetic"}, "notes_on_the_results": {"notes": ["None of the figures below is given as a value, since it is an oxide or a halide that comes out as a metal, which is often false and then spoils the anisotropy.", "Spin–orbit coupling is added to the collinear state by second variation. In r²SCAN the spin moments within atomic spheres are Fe ±3.69 and ±3.63; O1 ±0.07; O2 ±0.26, ±0.16 and 0.00 μB. This calculation leaves out the U, so its moments and gap differ from the ground state's.", "The easiest direction comes out as [−0.03 −0.07 1]. Spins along [0.50 1 0.02] cost 0.0205 meV per magnetic atom more, and along a, the hardest, 0.0477. The barrier between the first two is K = 0.083 MJ/m³, to within about 0.003 from the k-points and their smearing. The order has less symmetry than the crystal, and this is for the domain whose spins are reversed by the shortest step along [1 2 −1] and kept by that along [211].", "Orbital moments within atomic spheres, in second variation, with the spins along [−0.03 −0.07 1] and then along [0.50 1 0.02], and positive where parallel to the atom's spin: Fe 0.017 and 0.018 μB.", "In the calculated order, spins are opposed in 2/3 of the Fe–Fe pairs at 3.31 Å and in 2/3 at 3.68 Å. The real crystal's pattern can be another.", "The remaining notes are on the crystal's structure and ground state.", "In its magnetic order, a distortion strains the crystal by up to 0.7% and shifts atoms by up to 0.02 Å, which is averaged out in the structure that is given."]}, "run_times": {"this_property": ["r²SCAN single point with force-theorem magnetic anisotropy, 2 runs (22 atoms, 192 k-points, spin-polarised): 2.2 min and 9.7 min (1,536-point k-mesh for the non-self-consistent bands) on 16 vCPUs (AMD EPYC).", "pymatgen, Ewald sums of magnetic dipoles: 1 s on 4 vCPUs (AMD EPYC).", "Together these used 3.2 vCPU-hours."]}}